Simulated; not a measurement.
{"formula": "Zn2Ni3SbO8", "space_group": "R-3m", "property": "magnetic ground state among collinear orders", "method": {"name": "r²SCAN+U (U = 2.4 eV on Ni)", "program": "dft", "known_error": "On oxides and halides with a U in our tests, it told rightly whether a magnet has a net moment or is an antiferromagnet in 158 of 184, missed measured ordered moments by 0.3 μB on average, and gave an order to 10 of 11 that really have none. Its competing phases and elements may have used any of our builds. Put on one zero, their energies agreed within 0.13 meV per atom in nine of ten, but about one magnetic run in fifty ended in another state."}, "notes": ["The moments are spins alone, and a site's is that within a sphere whose radius is about 0.4 of its atom's shortest bond.", "A label such as O1 counts that element's sites, in the structure's order.", "The values with spin–orbit coupling rest on a further run, with no atom moved and the spins started along c. All the others leave it out."], "caution": "Some of these results are doubtful; see the notes after them.", "values": {"magnetic_order": "antiferromagnetic", "kind_of_order_is_decided_in_this_method": true, "net_moment_μB_per_formula_unit": 0.0, "site_moments_μB": {"Ni": [1.53, -1.53], "O1": [0.08, -0.08], "O2": [0.05, -0.05]}, "with_spin_orbit": {"sizes_of_spin_moments_μB": {"Ni": 1.53}}, "without_it_on_the_same_k_points": {"sizes_of_spin_moments_μB": {"Ni": 1.53}}, "list_of_orders": [{"order": "the ground state's order (spins opposed in none of the Ni–Ni pairs at 2.96 Å and all at 5.25 Å)", "energy_meV_per_magnetic_atom": -3.6}, {"order": "parallel spins", "energy_meV_per_magnetic_atom": 0}, {"order": "spins opposed in 2/3 of the Ni–Ni pairs at 2.96 Å and 2/3 at 5.25 Å", "energy_meV_per_magnetic_atom": 24}, {"order": "spins opposed in 2/3 of the Ni–Ni pairs at 2.96 Å and 1/3 at 5.25 Å", "energy_meV_per_magnetic_atom": 24}]}, "structure": {"cell": {"a": 5.91, "c": 14.903}, "sites": [["Zn", "6c", 0, 0, 0.3652], ["Ni", "9d", 0.5, 0, 0.5], ["Sb", "3a", 0, 0, 0], ["O", "6c", 0, 0, 0.2339], ["O", "18h", 0.1539, 0.8461, 0.082]], "relaxed_in": "r²SCAN+U (U = 2.4 eV on Ni)", "starting_structure": "a calculated one, made by putting other elements into a structure from the Materials Project or the Crystallography Open Database and relaxing it with the learned potential PET-OMat"}, "ground_state": {"method": "r²SCAN+U", "program": "dft", "energy_above_hull_meV_per_atom": 0}, "notes_on_the_results": {"notes": ["By their coarse meshes of k-points, the list's energies can be several meV off.", "Spins are parallel out to 5.12 Å, and opposed in all of the Ni–Ni pairs at 5.25 Å and in none at 5.91 Å. The spins form alternating (001) layers, 5.0 Å apart.", "This is the lowest state found from nine collinear starts. The list's distances and energies, per Ni, are from rougher runs with fewer k-points, on the structure relaxed from parallel spins. With the full k-points, and relaxed only where that promised a gain, this state lies 4.1 meV per Ni below parallel spins. Relaxing this order promised next to no gain, so its structure is the one to which the parallel start relaxed. The list leaves out further states, from +27 up.", "The electrons with a U may settle in several states, and this is the lowest that a search found in this cell.", "The ground state's Fermi level lies about 0.3 eV below a gap of about 1.6 eV, with 2 holes between them for every 28 atoms.", "The crystal comes out as a metal with its U, which suits insulators: a U favours moments, and an order of charges or orbitals that would open a gap can be missed."]}}